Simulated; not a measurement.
{"formula": "LiCuPu2O8", "space_group": "Cmmm", "property": "Bader charges", "method": {"name": "r²SCAN+U (U = 1 eV on Pu), with Bader's analysis of the density", "program": "our DFT code", "known_error": "In our tests on over 100 crystals, our DFT code's and VASP's mean charges of an element differed by 0.01 e in the median, and by about 0.3 e at most, in perchlorates, where our DFT code's match a calculation with all the electrons."}, "notes": ["Sites are numbered by element in the order of the structure's list, and are given only where an element's atoms differ by 0.05 e or more.", "A Bader charge is not an oxidation state: in a salt it's usually smaller, and in an alloy it also counts how the atoms share the space.", "Our own script averages the atoms' charges, and gives any maximum of the density on a bond between two like atoms of a non-metal or metalloid to those atoms.", "Electrons between the atoms, as in an electride, count as an atom's unless the density has a maximum there.", "The values leave out spin–orbit coupling.", "The remaining notes are on the crystal's structure and ground state.", "r²SCAN+U can choose the wrong magnetic order, or give one to a crystal that really has none."], "caution": "The crystal's structure or ground state is in some doubt; see the notes after the results.", "values": {"mean_charges_e": {"Li": 0.91, "Cu": 1.31, "Pu": 2.74, "O": -0.96}, "charges_of_unlike_sites_e": {"O1": -1.01, "O2": -1.04, "O3": -0.9}, "mean_basin_volumes_Å3": {"Li": 3.1, "Cu": 9.2, "Pu": 13.7, "O": 12.9}}, "structure": {"cell": {"a": 6.39, "b": 6.47, "c": 6.927}, "sites": [["Li", "2a", 0, 0, 0], ["Cu", "2d", 0, 0, 0.5], ["Pu", "4l", 0, 0.5, 0.247], ["O", "4g", 0.3038, 0, 0], ["O", "4h", 0.2929, 0, 0.5], ["O", "8n", 0, 0.2156, 0.2514]], "relaxed_in": "r²SCAN+U (U = 1 eV on Pu)", "starting_structure": "a calculated one from the Alexandria database"}, "ground_state": {"method": "r²SCAN+U", "program": "our DFT code", "energy_above_hull_meV_per_atom": 155, "magnetic_order": "antiferromagnetic"}, "notes_on_the_results": {"notes": ["The remaining notes are on the crystal's structure and ground state.", "The ground state's moments on plutonium are the spins alone, without the orbital moments that spin–orbit coupling brings. The real moments on plutonium, and their order, may be quite different, or they may vanish.", "The crystal comes out as a metal with its U, which suits insulators: a U favours moments, and an order of charges or orbitals that would open a gap can be missed."]}, "run_times": {"this_property": ["Our DFT code, r²SCAN+U single point with Bader charges (24 atoms, 336 k-points, spin-polarised): 86 s on 16 vCPUs (Intel Xeon)."]}}